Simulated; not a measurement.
{"title": "HCl breaking the Si–Si back bond of (*Si)₂(*SiCl)SiCl, on Si(100)-(2×1), with one Cl on each dimer atom", "sort": "cleavage of a back bond", "process": "chemical etching, by neutral molecules or atoms in a vacuum, with no ions, light or solvent", "equation": "(*Si)₂(*SiCl)SiCl + HCl(g) → (*Si)(*SiCl)SiCl₂ + *SiH", "notation": "A star marks an atom that is bound to the rest of the solid, a dot a dangling bond, and (g) one molecule or atom in the gas.", "surface": "Si(100)-(2×1), with one Cl on each dimer atom.", "molecules": ["HCl, hydrogen chloride"], "series": [{"series": "A molecule breaks one of a surface atom's bonds (the proton's relay: none; the surface: Si(100)-(2×1), with one Cl on each dimer atom; the site: 1; the bond: to *Si (a back bond); the atom's end groups: Cl; the atom's bonds to the solid: 3)", "what_changes": "the etchant", "here": "HCl"}, {"series": "A molecule breaks one of a surface atom's bonds (the etchant: HCl; the proton's relay: none; the surface: Si(100)-(2×1), with one Cl on each dimer atom; the site: 1; the atom's end groups: Cl; the atom's bonds to the solid: 3; the kind of bond: one to the solid)", "what_changes": "the bond", "here": "to *Si (a back bond)"}, {"series": "A molecule breaks one of a surface atom's bonds (the etchant: HCl; the proton's relay: none; the surface: Si(100)-(2×1), with one Cl on each dimer atom; the site: 1; the bond: to *Si (a back bond); the atom's end groups: Cl; the atom's bonds to the solid: 3)", "what_changes": "the reacting element", "here": "Si"}, {"series": "A molecule breaks one of a surface atom's bonds (the etchant: HCl; the proton's relay: none; the surface: Si(100)-(2×1), with one Cl on each dimer atom; the site: 1; the atom's end groups: Cl; the atom's bonds to the solid: 3; the kind of bond: one to the solid)", "what_changes": "the atom's replaced neighbours, and where an atom has unlike bonds the one that breaks", "here": "none, bond to *Si (a back bond)"}, {"series": "A molecule breaks one of a surface atom's bonds (the etchant: HCl; the proton's relay: none; the surface: Si(100)-(2×1), with one Cl on each dimer atom; the site: 1; the bond: to *Si (a back bond); the atom's end groups: Cl; the atom's bonds to the solid: 3)", "what_changes": "the O atoms in its back bonds", "here": "0"}, {"series": "A molecule breaks one of a surface atom's bonds (the etchant: HCl; the proton's relay: none; the surface: Si(100)-(2×1), with one Cl on each dimer atom; the site: 1; the bond: to *Si (a back bond); the atom's end groups: Cl; the atom's bonds to the solid: 3)", "what_changes": "the dopant", "here": "none"}, {"series": "A molecule breaks one of a surface atom's bonds (the etchant: HCl; the proton's relay: none; the surface: Si(100)-(2×1), with one Cl on each dimer atom; the site: 1; the bond: to *Si (a back bond); the atom's end groups: Cl; the atom's bonds to the solid: 3)", "what_changes": "the strain, in %", "here": "0"}, {"series": "A molecule breaks one of a surface atom's bonds (the etchant: HCl; the proton's relay: none; the atom's end groups: Cl; the atom's bonds to the solid: 3; the kind of bond: one to the solid)", "what_changes": "the surface and its site, and where an atom has unlike bonds the one that breaks", "here": "Si(100)-(2×1), with one Cl on each dimer atom; site 1; (*Si)₂(*SiCl)SiCl; bond to *Si (a back bond)"}, {"series": "A molecule breaks one of a surface atom's bonds (the etchant: HCl; the proton's relay: none; the surface: Si(100)-(2×1), with one Cl on each dimer atom; the site: 1; the atom's end groups at first: Cl; the kind of bond: one to the solid; the earlier steps' gas: HCl)", "what_changes": "the number of earlier steps on that atom, and where an atom has unlike bonds the one that breaks", "here": "0, (*Si)₂(*SiCl)SiCl, bond to *Si (a back bond)"}, {"series": "A molecule breaks one of a surface atom's bonds (the etchant: HCl; the proton's relay: none; the surface: Si(100)-(2×1), with one Cl on each dimer atom; the site: 1; the atom's end groups at first: Cl; the kind of bond: one to the solid; the earlier steps' gas: Cl₂)", "what_changes": "the number of earlier steps on that atom, and where an atom has unlike bonds the one that breaks", "here": "0, (*Si)₂(*SiCl)SiCl, bond to *Si (a back bond)"}, {"series": "A molecule breaks one of a surface atom's bonds (the etchant: HX; the proton's relay: none; the surface: Si(100)-(2×1), with one X on each dimer atom; the site: 1; the bond: to *Si (a back bond); the atom's end groups: X; the atom's bonds to the solid: 3)", "what_changes": "the halogen X", "here": "Cl"}], "method": {"slab": "The slab was cut from the bulk crystal, with 7 atomic layers and an H-capped back. The lowest 2 layers and their H are held. For this record DFT relaxed all but the 32 held atoms of the slab's 80 (Si₅₆H₁₆Cl₈), in a periodic cell of 10.87 by 10.87 Å at 90° (1.18 nm²) that is 27.5 Å high.", "dft": "Plane-wave PAW DFT, with a cutoff of 510 eV (around which the plane waves fade out), a 2×2 mesh of k-points shifted from Γ by 0.5 and 0.5 of a step, Gaussian smearing of 0.01 eV and a dipole correction. Each gas is one molecule in a box, at the same cutoff. Structures were converged on r²SCAN+rVV10's own forces, to 0.03 eV/Å unless a doubt says otherwise, by our optimiser, in which a learned potential only chooses the next point. Each energy is then a single point with a search for lower electronic states, magnetic ones included. The values in HSE06-D3(BJ), rev-vdW-DF2, RPBE and ωB97M-V are such single points on r²SCAN+rVV10's structures, and not those methods' own minima or saddles. RPBE has no dispersion term, so can put a state that dispersion binds, as it does a large adsorbed molecule, far too high.", "search": "Paths were searched with the potential PET-MAD (PET-MAD-S 1.6, learned from r²SCAN without spin), with D3(BJ) added. From 2 choices of reacting atoms it relaxed 96 poses with the bonds half made, tried to climb from 2 of them to saddles, and drove the bonds from 10 other starts, and found 8 paths, repeats included. 3 of the lowest paths were then tried in DFT. The record gives one that runs downhill from the gas if there is one, and otherwise the lowest, preferring those without side reactions. Each saddle has a negative curvature in DFT, and was followed down on both sides. A lower path, or another reaction altogether, may exist. Any barrier between the gas and the path's start wasn't searched for in DFT. Beside those counts, a second search from 28 new starts, with another learned potential, offered DFT two further paths. The path that is given came from it. The lowest product was also sought by a second search, from new starts.", "clusters": "A value “on a cluster” is the slab's in ωB97M-V, plus the named method's less ωB97M-V's on H16Cl2Si9, which is cut from each structure around the reacting atoms, with H on its 15 cut bonds. A gas is its own cluster. Those runs are the DFT code's, all-electron and scalar-relativistic, with the functionals in x2c-TZVPPall with added diffuse functions, and with no counterpoise correction. CCSD(T) is on restricted Hartree–Fock orbitals, with a frozen core and frozen natural orbitals, in x2c-TZVPPall, and MP2 adds the step to x2c-QZVPPall with diffuse functions, without extrapolating. Whatever the cluster leaves out, such as most of a molecule's binding by dispersion, stays the hybrid's. As a test of the cut, the change from r²SCAN+rVV10 to ωB97M-V in the barrier differs by 0.08 eV between cluster and slab, or 5% of that value.", "zero_point_terms": "They are harmonic, from the vibrations of 10 atoms at and around the reacting bonds, with all the others held.", "warnings": "The optimiser's points go through the program's interface for dynamics, which can warn of a trajectory's energy whenever the search jumps to an unrelated structure. A real change of electronic state at a given structure shows against its single point, and is then listed as a doubt."}, "known_errors": ["Where 17 saddles from the same search were set against experiments, mostly for small molecules on silicon and metals, r²SCAN+rVV10's energy from the gas was off by 0.38 eV on average (70% of their mean size), and too low in 16. Against seven measured activation energies of eliminations from silanes, halodisilanes and germanes in the gas, r²SCAN+rVV10 with zero-point terms was off by 0.18 eV on average (8%), and missed our mark on the changes between like reactions (0.28 eV off, or about 100% of their mean size). On those molecules ωB97M-V (7%) and CCSD(T) (5%) met our marks. The highest step of one atom's removal didn't predict the measured activation energies of eight whole etches of Si and SiO₂, and missed our mark. Three of those, all by halogens or their atoms, had a stage for which no path to a stable product was found, and the other five were off by 0.8 eV on average (about 80%).", "In a random 44 steps with a whole barrier, a harder search from another seed moved that by a mean 0.04 eV (3%), and lowered no highest saddle by over 0.05 eV, but in two it found only a barrier 0.3 or 0.5 eV (5 or 48%) higher. Of eight with a partial or stray path, it lowered one by 1.05 eV (75% of those barriers' mean). Of 11 with no barrier, it gave a saddle in one. ", "Energies are electronic ones, extrapolated to no smearing, with no zero-point, thermal or entropy terms and no spin–orbit coupling. They hold for this slab and coverage, and the slab's size wasn't varied for this case."], "reacting_bonds": {"mechanism_searched": "The reacting Si atom gains Cl, and the Si atom from which it parts gains H.", "site_and_mechanism": "directly", "bonds_to_form": ["Si49–Cl81", "Si41–H82"], "bonds_to_break": ["Cl81–H82", "Si49–Si41"]}, "outcome": "One saddle was found on the path.", "values": [{"quantity": "barrier", "definition": "The energy of the saddle less that of the adsorbed complex. The path itself starts 0.40 eV above the latter, and no barrier between those two was calculated.", "eV": {"r²SCAN+rVV10": 1.65, "CCSD(T) on a cluster": 1.9, "HSE06-D3(BJ)": 1.71, "rev-vdW-DF2": 1.53, "RPBE": 2.2, "ωB97M-V": 1.81}, "agreement": "The slab's 4 methods with dispersion span 0.28 eV, or 17% of r²SCAN+rVV10's value.", "zero_point_term_to_add_eV": {"r²SCAN+rVV10": -0.05}}, {"quantity": "saddle's energy from the gas", "definition": "The energy of the saddle less that of the reactants apart. It's negative where the saddle lies below the gas's level.", "eV": {"r²SCAN+rVV10": 1.49, "CCSD(T) on a cluster": 1.74, "HSE06-D3(BJ)": 1.54, "rev-vdW-DF2": 1.39, "RPBE": 2.28, "ωB97M-V": 1.66}, "agreement": "The slab's 4 methods with dispersion agree on the sign, and span 0.27 eV, or 18% of r²SCAN+rVV10's value. RPBE, without dispersion, has the same sign as r²SCAN+rVV10.", "zero_point_term_to_add_eV": {"r²SCAN+rVV10": -0.03}}, {"quantity": "reverse barrier", "definition": "The energy of the saddle less that of the path's end.", "eV": {"r²SCAN+rVV10": 1.36, "CCSD(T) on a cluster": 1.59, "HSE06-D3(BJ)": 1.34, "rev-vdW-DF2": 1.23, "RPBE": 1.31, "ωB97M-V": 1.63}, "agreement": "The slab's 4 methods with dispersion span 0.40 eV, or 29% of r²SCAN+rVV10's value.", "zero_point_term_to_add_eV": {"r²SCAN+rVV10": -0.09}}, {"quantity": "largest rise", "definition": "Each method's own largest rise from one state to a later one, between the reactants and the products, among the states that it calculated. In r²SCAN+rVV10 it's from the adsorbed complex to the saddle.", "eV": {"r²SCAN+rVV10": 1.65, "CCSD(T) on a cluster": 1.9, "HSE06-D3(BJ)": 1.71, "rev-vdW-DF2": 1.53, "RPBE": 2.28, "ωB97M-V": 1.81}, "agreement": "The slab's 4 methods with dispersion span 0.28 eV, or 17% of r²SCAN+rVV10's value.", "zero_point_term_to_add_eV": {"r²SCAN+rVV10": -0.05}}, {"quantity": "adsorption energy", "definition": "The energy of the adsorbed complex less that of the reactants apart. It's negative where the gas binds, before it reacts. Only places near the reacting sites were searched.", "eV": {"r²SCAN+rVV10": -0.16, "CCSD(T) on a cluster": -0.15, "HSE06-D3(BJ)": -0.16, "rev-vdW-DF2": -0.14, "RPBE": 0.07, "ωB97M-V": -0.16}, "agreement": "The slab's 4 methods with dispersion agree on the sign, and span 0.02 eV, or 12% of r²SCAN+rVV10's value. RPBE, without dispersion, has the opposite sign to r²SCAN+rVV10.", "zero_point_term_to_add_eV": {"r²SCAN+rVV10": 0.02}}, {"quantity": "reaction energy", "definition": "The energy of the path's end less that of the reactants apart. It's negative where the step releases energy. The product is the minimum in which this path ends, and may not be the lowest.", "eV": {"r²SCAN+rVV10": 0.13, "CCSD(T) on a cluster": 0.15, "HSE06-D3(BJ)": 0.21, "rev-vdW-DF2": 0.17, "RPBE": 0.96, "ωB97M-V": 0.03}, "agreement": "The slab's 4 methods with dispersion agree on the sign, and span 0.18 eV, or 138% of r²SCAN+rVV10's value. RPBE, without dispersion, has the same sign as r²SCAN+rVV10.", "zero_point_term_to_add_eV": {"r²SCAN+rVV10": 0.06}}], "rate_constants": {"about": "log₁₀ of rates in s⁻¹ over one saddle at one site, by harmonic transition-state theory. Each takes its method's energies, and r²SCAN+rVV10's quantum vibrations of the atoms that the zero-point terms cover, with those under 50 cm⁻¹ raised to that. The spread is that of the methods with dispersion. It isn't the whole error, since tunnelling, other paths, anharmonic motion and the other atoms' entropy are left out. None is given where a barrier is too low for the theory, or from a molecule that the method binds by under 3kT. They haven't been checked against measurements, and aren't rates of growth or etching.", "tables": [{"of": "From the gas over the saddle. It's for a free site and an ideal gas at 1 Torr, and holds while adsorbed molecules mostly desorb again. None is given where they would mostly fill the site.", "rates": [{"celsius": 25, "log10_per_second": {"r²SCAN+rVV10": -22.0, "CCSD(T) on a cluster": -26.2, "HSE06-D3(BJ)": -22.9, "rev-vdW-DF2": -20.3, "RPBE": -35.2, "ωB97M-V": -24.7}, "spread_in_decades": 5.9}, {"celsius": 250, "log10_per_second": {"r²SCAN+rVV10": -11.3, "CCSD(T) on a cluster": -13.7, "HSE06-D3(BJ)": -11.8, "rev-vdW-DF2": -10.4, "RPBE": -18.9, "ωB97M-V": -12.9}, "spread_in_decades": 3.3}, {"celsius": 600, "log10_per_second": {"r²SCAN+rVV10": -5.6, "CCSD(T) on a cluster": -7.0, "HSE06-D3(BJ)": -5.9, "rev-vdW-DF2": -5.0, "RPBE": -10.1, "ωB97M-V": -6.5}, "spread_in_decades": 2.0}]}, {"of": "From the adsorbed complex over the saddle. The molecule can desorb instead, so this doesn't rank gases by how readily they react.", "rates": [{"celsius": 25, "log10_per_second": {"r²SCAN+rVV10": -15.8, "CCSD(T) on a cluster": -19.9, "HSE06-D3(BJ)": -16.7, "rev-vdW-DF2": -13.7, "RPBE": null, "ωB97M-V": -18.4}, "spread_in_decades": 6.2}, {"celsius": 250, "log10_per_second": {"r²SCAN+rVV10": -4.4, "CCSD(T) on a cluster": null, "HSE06-D3(BJ)": -4.9, "rev-vdW-DF2": null, "RPBE": null, "ωB97M-V": null}}]}, {"of": "Backwards from the path's end over the saddle.", "rates": [{"celsius": 25, "log10_per_second": {"r²SCAN+rVV10": -8.6, "CCSD(T) on a cluster": -12.4, "HSE06-D3(BJ)": -8.2, "rev-vdW-DF2": -6.3, "RPBE": -7.8, "ωB97M-V": -13.1}, "spread_in_decades": 6.8}, {"celsius": 250, "log10_per_second": {"r²SCAN+rVV10": 0.9, "CCSD(T) on a cluster": -1.3, "HSE06-D3(BJ)": 1.1, "rev-vdW-DF2": 2.2, "RPBE": 1.3, "ωB97M-V": -1.7}, "spread_in_decades": 3.9}, {"celsius": 600, "log10_per_second": {"r²SCAN+rVV10": 5.9, "CCSD(T) on a cluster": 4.6, "HSE06-D3(BJ)": 6.0, "rev-vdW-DF2": 6.7, "RPBE": 6.2, "ωB97M-V": 4.4}, "spread_in_decades": 2.3}]}]}, "notes": ["A separate search over sites and conformers found no product of this equation alone that lies more than 0.05 eV below this path's."], "states": {"about": "All of these are r²SCAN+rVV10's, unless a key names another method. An atom's number is its place in the cell, and a bonded neighbour is any atom within about 1.3 times the sum of the covalent radii, which at a saddle can be a mere contact. Energies count from the surface before the step, with any arriving gas far away. An imaginary wavenumber is from DFT's curvature along a direction that the optimiser's model gave, so its size is a lower limit. Stiff vibrations are the harmonic ones above 1300 cm⁻¹, of the atoms around the reacting bonds alone. Bader's charges are left out where their basins were doubtful, and on a slab with covalent bonds between like atoms, where their signs can mislead. Löwdin's are on another scale, and are too positive by the electrons that their orbitals miss, as their mean shows. A slab's gap and edges are those of the whole thin slab at its k-points, surface states and underside included, so they aren't the material's own. Those points omit Γ, so they can overstate even the slab's gap, and serve only to compare states. Where a molecule has no bound empty level, its LUMO is a state of its box. The dipole is the whole cell's, and is positive where its positive end is on top.", "in_order": [{"state": "the surface before the step", "is": "a minimum", "lengths_Å": {"Si49–Si41": 2.36}, "bonded_neighbours_Å": {"Si41": "Si37 2.35, Si49 2.36, Si50 2.36, Si34 2.37", "Si49": "Cl73 2.06, Si48 2.36, Si41 2.36, Si52 2.42"}, "loewdin_charges_e": {"Si41": -0.01, "Si49": 0.37, "mean of all atoms": 0.04}, "gap_eV": {"r²SCAN+rVV10": 1.5, "HSE06-D3(BJ)": 1.95}, "band_edges_from_the_vacuum_eV": {"r²SCAN+rVV10": {"highest_filled": -6.22, "lowest_empty": -4.71}, "HSE06-D3(BJ)": {"highest_filled": -6.55, "lowest_empty": -4.6}}, "dipole_e_Å": -0.66}, {"state": "the arriving gas", "is": "a molecule of HCl", "lengths_Å": {"Cl81–H82": 1.28}, "stiff_vibrations_per_cm": [2972], "bonded_neighbours_Å": {"Cl81": "H82 1.28", "H82": "Cl81 1.28"}, "loewdin_charges_e": {"Cl81": -0.19, "H82": 0.28, "mean of all atoms": 0.05}, "homo_lumo_gap_eV": {"r²SCAN+rVV10": 7.77, "HSE06-D3(BJ)": 8.29}}, {"state": "the adsorbed complex", "is": "a minimum off the path, the lowest that was found with the gas whole, which may lie at another site", "energy_eV": -0.16, "lengths_Å": {"Cl81–H82": 1.28, "H82–Cl78": 2.8, "H82–Cl77": 2.86}, "stiff_vibrations_per_cm": [2927], "bonded_neighbours_Å": {"Cl77": "Si53 2.06", "Cl78": "Si54 2.06", "Cl81": "H82 1.28", "H82": "Cl81 1.28"}, "loewdin_charges_e": {"Cl77": -0.2, "Cl78": -0.2, "Cl81": -0.19, "H82": 0.26, "mean of all atoms": 0.04}, "gap_eV": {"r²SCAN+rVV10": 1.5, "HSE06-D3(BJ)": 1.95}, "dipole_e_Å": -0.84}, {"state": "the path's start", "is": "a minimum", "energy_eV": 0.23, "lengths_Å": {"Si49–Cl81": 3.72, "Si41–H82": 3.34, "Cl81–H82": 1.3, "Si49–Si41": 2.37}}, {"state": "the saddle", "is": "a saddle", "energy_eV": 1.49, "lengths_Å": {"Si49–Cl81": 2.91, "Si41–H82": 1.7, "Cl81–H82": 1.81, "Si49–Si41": 2.71}, "angles_deg": {"H82–Cl81–Si49": 34, "Si41–Si49–Cl81": 73, "Cl81–H82–Si41": 145, "Si49–Si41–H82": 39}, "imaginary_wavenumber_per_cm": 486, "stiff_vibrations_per_cm": [1309], "bonded_neighbours_Å": {"Si41": "H82 1.70, Si50 2.35, Si37 2.35, Si34 2.39, Si49 2.71", "Si49": "H82 1.75, Cl73 2.05, Si48 2.36, Si52 2.39, Si41 2.71", "Cl81": "none", "H82": "Si41 1.70, Si49 1.75"}, "loewdin_charges_e": {"Si41": 0.12, "Si49": 0.51, "Cl81": -0.39, "H82": 0.07, "mean of all atoms": 0.04}, "gap_eV": {"r²SCAN+rVV10": 1.49, "HSE06-D3(BJ)": 1.94}, "dipole_e_Å": -0.7}, {"state": "the path's end", "is": "a minimum", "energy_eV": 0.13, "lengths_Å": {"Si49–Cl81": 2.06, "Si41–H82": 1.49, "Cl81–H82": 2.61, "Si49–Si41": 3.52}, "stiff_vibrations_per_cm": [2115], "bonded_neighbours_Å": {"Si41": "H82 1.49, Si37 2.33, Si34 2.34, Si50 2.36", "Si49": "Cl81 2.06, Cl73 2.07, Si52 2.42, Si48 2.43", "Cl81": "Si49 2.06", "H82": "Si41 1.49"}, "loewdin_charges_e": {"Si41": 0.15, "Si49": 0.63, "Cl81": -0.2, "H82": -0.1, "mean of all atoms": 0.04}, "gap_eV": {"r²SCAN+rVV10": 1.59, "HSE06-D3(BJ)": 2.05}, "dipole_e_Å": -0.67}]}, "structures": {"about": "Positions in Å of the reacting groups and the atoms that hold them, with the vacuum along +z. The minima and saddles are r²SCAN+rVV10's. The slab is periodic in its plane, so two bonded atoms may be printed a cell apart.", "the path's start": "Si34 2.71 8.15 12.56; Si37 5.41 5.46 12.27; Si41 4.13 6.72 13.84; Si48 1.44 4.02 13.71; Si49 3.26 4.82 14.98; Si50 6.04 7.61 14.92; Si52 5.00 3.17 14.89; Cl73 2.80 4.90 16.99; Cl81 2.57 8.12 16.56; H82 3.85 8.24 16.80", "the saddle": "Si34 2.69 8.18 12.50; Si37 5.44 5.39 12.24; Si41 4.22 6.79 13.69; Si48 1.44 3.99 13.74; Si49 3.28 4.66 15.06; Si50 5.99 7.67 14.96; Si52 5.09 3.11 14.88; Cl73 3.11 4.76 17.10; Cl81 1.39 6.84 15.46; H82 2.99 6.36 14.77", "the path's end": "Si34 2.71 8.22 12.39; Si37 5.46 5.46 12.19; Si41 4.18 6.83 13.57; Si48 1.41 3.92 13.92; Si49 3.02 4.28 15.70; Si50 5.92 7.65 14.93; Si52 5.04 3.13 15.01; Cl73 2.64 2.98 17.27; Cl81 2.95 6.07 16.70; H82 3.27 5.79 14.13"}, "run_times": ["search for the step's paths with the learned potential PET-MAD and D3(BJ) (82 atoms): 1,464 s on 16 vCPUs (Intel Xeon).", "starts for a second search with the learned potential PET-MAD and D3(BJ) (82 atoms): 264 s on 8 vCPUs (AMD EPYC).", "searches for saddles and their ends with a learned potential, and not DFT (82 atoms): 75 s on one shared H100.", "single points on a second search's paths with the learned potential PET-MAD and D3(BJ) (82 atoms): 41 s on 4 vCPUs (AMD EPYC).", "r²SCAN+rVV10 relaxation, with the learned potential PET-MAD choosing the steps, 5 runs (80 to 82 atoms): 25 to 49 s each on 16 vCPUs (AMD EPYC).", "r²SCAN+rVV10 single point, with a search for lower electronic states, 8 runs (80 to 82 atoms): 42 to 69 s each on 16 vCPUs (AMD EPYC).", "r²SCAN+rVV10 relaxation of a molecule in the DFT code, with the learned potential PET-MAD choosing the steps (2 atoms): 11 s on 8 vCPUs (AMD EPYC).", "r²SCAN+rVV10 single point of a molecule in the DFT code, with a search for lower electronic states (2 atoms): 14 s on 8 vCPUs (AMD EPYC).", "r²SCAN+rVV10 search for saddles and their ends in the DFT code, with the learned potential PET-MAD choosing the steps (82 atoms): 414 s on 16 vCPUs (AMD EPYC).", "search for the lowest product with the learned potential PET-MAD and D3(BJ) (82 atoms): 226 s on 16 vCPUs (AMD EPYC).", "first guesses at the step's saddles with the learned potential PET-MAD and D3(BJ) (82 atoms): 202 s on 16 vCPUs (Intel Xeon).", "relaxations with a learned potential, and not DFT (82 atoms): 26 s on one shared H100.", "checks of the proposed structures with the learned potential PET-MAD and D3(BJ) (82 atoms): 24 s on 8 vCPUs (AMD EPYC).", "rev-vdW-DF2 single point of a molecule in the DFT code, with a search for lower electronic states (2 atoms): 8 s on 8 vCPUs (AMD EPYC).", "RPBE single point of a molecule in the DFT code, with a search for lower electronic states (2 atoms): 5 s on 8 vCPUs (AMD EPYC).", "HSE06-D3(BJ) single point of a molecule in the DFT code, with a search for lower electronic states (2 atoms): 11 s on 8 vCPUs (AMD EPYC).", "ωB97M-V single point of a molecule in the DFT code, with a search for lower electronic states (2 atoms): 29 s on 8 vCPUs (AMD EPYC).", "rev-vdW-DF2 single point, with a search for lower electronic states (80 atoms): 40 s on 16 vCPUs (AMD EPYC).", "RPBE single point, with a search for lower electronic states (80 atoms): 25 s on 16 vCPUs (AMD EPYC).", "HSE06-D3(BJ) single point, with a search for lower electronic states (80 atoms): 20 s on one H100.", "ωB97M-V single point, with a search for lower electronic states (80 atoms): 41 s on one H200.", "rev-vdW-DF2 single points on 3 structures in the DFT code, with a search for lower electronic states (82 atoms): 142 s on 16 vCPUs (AMD EPYC).", "RPBE single points on 3 structures in the DFT code, with a search for lower electronic states (82 atoms): 87 s on 16 vCPUs (AMD EPYC).", "HSE06-D3(BJ) single points on 3 structures in the DFT code, with a search for lower electronic states (82 atoms): 42 s on one H200.", "ωB97M-V single points on 3 structures in the DFT code, with a search for lower electronic states (82 atoms): 102 s on one H200.", "r²SCAN+rVV10 force constants by finite differences in the DFT code, 4 runs (80 to 82 atoms): 240 to 406 s each on 16 vCPUs (AMD EPYC).", "r²SCAN+rVV10 force constants by finite differences in the DFT code (2 atoms): 21 s on 8 vCPUs (AMD EPYC).", "single points of a molecule or a capped cluster in HSE06-D3(BJ), ωB97M-V, r²SCAN+rVV10, in a triple-zeta basis, in the DFT code, 5 runs (2 to 27 atoms): 4 to 42 s each on 8 vCPUs (AMD EPYC).", "CCSD(T) of a molecule or a capped cluster in a triple-zeta basis, with MP2 in a quadruple-zeta one, in the DFT code, 4 runs (25 to 27 atoms): 97 to 232 s each on 32 vCPUs (AMD EPYC, Intel Xeon).", "CCSD(T) of a molecule or a capped cluster in a triple-zeta basis, with MP2 in a quadruple-zeta one, in the DFT code (2 atoms): 4 s on 8 vCPUs (AMD EPYC)."]}